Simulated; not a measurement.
{"formula": "CoPO4", "space_group": "Pna2_1", "property": "band gap and magnetic moments under pressure", "method": {"name": "r²SCAN+U (U = 2.3 eV on Co), from cells of slightly less and more volume with the shape and atoms relaxed, at 0 K", "program": "dft", "known_error": "In our tests of r²SCAN on nine mostly stiff crystals without moments, the gap's dE/d ln V was on average 1.0 eV from the measured one and its dE/dP 7 meV per GPa, though a soft crystal's error per GPa can be many times that, and those tests say nothing of a magnet's slopes."}, "notes": ["The remaining notes are on the crystal's structure and ground state.", "In our tests on oxides, the gap in r²SCAN with a U missed measured ones by 0.5 eV on average, and was about as often too wide as too narrow.", "r²SCAN+U can choose the wrong magnetic order, or give one to a crystal that really has none."], "caution": "Some of these results are doubtful; see the notes after them.", "values": {"gap_slope_with_pressure_meV_per_GPa": 68.0, "gap_slope_with_log_volume_eV": -1.02, "least_direct_gap_slope_with_log_volume_eV": null, "log_moment_slope_with_log_volume": -0.02, "hydrostatic_bulk_modulus_GPa": 14.9}, "structure": {"cell": {"a": 10.43, "b": 5.08, "c": 6.657}, "sites": [["Co", "4a", 0.1527, 0.1667, 0], ["P", "4a", 0.0963, 0.6687, 0.2552], ["O", "4a", 0.0433, 0.2516, 0.7942], ["O", "4a", 0.1028, 0.3708, 0.2166], ["O", "4a", 0.1448, 0.8126, 0.0669], ["O", "4a", 0.1769, 0.7346, 0.4423]], "relaxed_in": "r²SCAN+U (U = 2.3 eV on Co)", "starting_structure": "a calculated one from the Materials Project"}, "ground_state": {"method": "r²SCAN+U", "program": "dft", "energy_above_hull_meV_per_atom": 68, "band_gap_eV": 1.68, "magnetic_order": "antiferromagnetic"}, "notes_on_the_results": {"notes": ["With 2% less and more volume (steps of 0.02 in ln V), and the shape and atoms relaxed, in the same magnetic order, the pressure changes by +0.31 and −0.29 GPa, which is a bulk modulus of 14.9 GPa. Each 1% of volume changes a by 0.19%, b by 0.33% and c by 0.48%.", "The r²SCAN+U gap changes by +16 meV when squeezed and by −24 meV when stretched, so dE/d ln V is −1.02 eV and dE/dP is 68.0 meV per GPa.", "The least direct gap changes by +10 meV when squeezed and by −21 meV when stretched. Those make no single slope. The squeezed side alone gives a dE/d ln V of −0.49 eV and the stretched side −1.06, and neither counts as a result.", "The integral of the spin density's size, which is 0.65 μB per atom, changes by +0.04% when squeezed and by −0.04% when stretched, so d ln m/d ln V is −0.02.", "The remaining notes are on the crystal's structure and ground state.", "Another structure of this formula, one from the Materials Project in space group Cmcm, lies 53 meV per atom below the crystal.", "Another structure of this formula, one from the Materials Project in space group Pnma, lies 46 meV per atom below the crystal."]}, "run_times": {"this_property": ["r²SCAN+U relaxation in a fixed cell, 8 runs (24 atoms, 108 k-points, spin-polarised): from 56 s (2 steps) to 2.7 min (6 steps) on 16 vCPUs (AMD EPYC), summing to 13 min.", "r²SCAN+U single point with band energies, 3 runs (24 atoms, 108 k-points, bands at 33 k-points, spin-polarised): 41 to 48 s each on 16 vCPUs (AMD EPYC), summing to 2.2 min.", "Together these used 4.1 vCPU-hours."]}}